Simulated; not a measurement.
{"formula": "FeNi3", "space_group": "I4/mmm", "property": "dilute substitutional solute", "of": {"solute": "Pd"}, "method": {"name": "r²SCAN supercell, relaxed in a fixed cell and corrected for its strain", "program": "dft", "known_error": "In pure non-magnetic metals, plain r²SCAN missed 22 measured heats of solution by 0.13 eV on average and up to 0.5, 32 changes of volume by 0.6 Å³ and up to 3.8, with transition metals' the worst, and 18 bindings with a vacancy by 0.07 eV and up to 0.2, and all three heats at saturation were 0.3 to 0.7 eV too high; no compound was checked; no magnet was checked in this functional."}, "notes": ["One atom of Pd took the place of one of Ni or Fe in a ferromagnetic supercell of 64 atoms that repeats every 9.9 Å, and the atoms were relaxed in the fixed cell. Each of three unlike sites was calculated.", "An element's sites are numbered in the order in which the structure lists them.", "The remaining notes are on the crystal's structure and ground state.", "r²SCAN puts the magnetic metals Cr, Fe and Co too low in energy beside many of their compounds, so one that has been made can seem unstable, most of all where that element is among its competing phases.", "r²SCAN can give a metal moments that are too large, or that the real one lacks, and can choose the wrong order."], "structure": {"cell": {"a": 3.514, "c": 7.02}, "sites": [["Fe", "2a", 0, 0, 0], ["Ni", "2b", 0, 0, 0.5], ["Ni", "4d", 0, 0.5, 0.25]], "relaxed_in": "r²SCAN", "starting_structure": "a calculated one from the Materials Project"}, "values": {"replaces": "Ni", "site": ["Ni", "2b", 0, 0, 0.5], "heat_of_solution_from_its_element_eV": 0.2, "chemical_potential_of_the_replaced_atom_for_that_heat_from_its_element_eV": -0.05, "heat_of_solution_at_saturation_eV": 0.35, "change_of_volume_Å3_per_solute_atom": 5.3, "solute_moment_μB": 0.2}, "ground_state": {"method": "r²SCAN", "program": "dft", "energy_above_hull_meV_per_atom": 32, "magnetic_order": "ferromagnetic"}, "notes_on_the_results": {"notes": ["Its heat of solution on Ni1 is 0.20 eV, counted from fcc Pd (space group Fm-3m, ferromagnetic in r²SCAN, unlike the real metal; the moments lower that metal by about 10 meV per Pd atom). That is for the growth of the host that favours the solute most, with a chemical potential, counted from the element at 0 K, of −0.05 eV for Ni, in equilibrium with solid Fe₃Ni₇ from Alexandria and solid FeNi₅ from Alexandria. The heat would be 0.21 eV on Ni2 and 0.40 eV on Fe, in the growth that favours each. At saturation the heat on Ni1 is 0.35 eV, with chemical potentials, counted from the elements at 0 K, of −0.14 eV for Pd and −0.05 eV for Ni, in equilibrium with solid Fe₃Ni₇ from Alexandria, solid FeNi₅ from Alexandria and solid Fe₂NiPd₆ from Alexandria. That heat depends on how stable solid Fe₃Ni₇, solid FeNi₅ and solid Fe₂NiPd₆ really are, for which only a predicted structure was used. The higher the heat at saturation, the less dissolves.", "With the Pd on Ni1, relaxing moves the nearest atoms: 8 Ni by 0.05 Å outwards; 4 Fe by 0.05 Å outwards. The Pd stays on the site, and as nearest neighbours has 4 Fe at 2.53 Å and 8 Ni at 2.54 Å. By the cell's stress and the host's bulk modulus, each atom of Pd would swell the crystal by 5.3 Å³, or 49% of a mean atom's volume. For the fixed cell's strain, 0.02 eV has been taken off its energy there. The Pd has a moment of 0.25 μB, along the host's. It changes the crystal's net moment by −0.48 μB.", "On Ni2 the Pd would change the volume by +5.3 Å³, has a moment of 0.30 μB along the host's, and has 4 Fe at 2.53 Å and 8 Ni at 2.53 Å. On Fe it would change the volume by +3.7 Å³, has a moment of 0.21 μB along the host's, and has 12 Ni at 2.53 Å.", "No site between the atoms was calculated. Each cell was relaxed again after the Pd had been pushed 0.3 Å off its place, so that no symmetry could hold it. That gained no more than 0.02 eV. A lower form may still have been missed. Zero-point motion and the entropy of vibrations are left out.", "The remaining notes are on the crystal's structure and ground state.", "The crystal lies 32 meV per atom above another structure of this formula, a measured one (COD 9013941) in space group Pm-3m."]}, "run_times": {"this_property": ["Choice of a supercell: 4 s on 16 vCPUs (Intel Xeon).", "r²SCAN single point, 12 runs (spin-polarised): from 24 s (64 atoms, 3×3×3 k-mesh) to 4.2 min (64 atoms, 192 k-points) on 16 vCPUs, summing to 15 min.", "r²SCAN relaxation in a fixed cell, 9 runs (64 atoms, 3×3×3 k-mesh, spin-polarised): from 31 s (4 steps) to 5.5 min (5 steps) on 16 vCPUs, summing to 19 min.", "Together these used 9.1 vCPU-hours.", "Its runs, timed or not, include those on the perfect crystal, but not any shared ones behind its elements' energies and its competing phases."]}}